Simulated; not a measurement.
{"reaction": "[Al(iBu)3]2 → 2 Al(iBu)3", "what": "Splitting the dimer of triisobutylaluminium (TIBA), in the gas", "ligands": {"iBu": "isobutyl"}, "about": "Each species is calculated as one uncharged molecule in vacuum, in its lowest form found, whatever its form in a real solid, liquid or vapour. Molecules are chosen to fill series, and some have never been made.", "series": ["Splitting the dimer of M(iBu)3, in the gas", "Splitting the dimer of AlZ3, in the gas"], "method": {"program": "The DFT code, in Gaussian basis sets, with all electrons and scalar relativity (X2C).", "structures": "Shapes, conformers and spins were searched with the learned potential OrbMol-v2. The lowest few of each spin were then relaxed in PBE0-D3(BJ), which also gave the harmonic vibrations. That used x2c-TZVPPall on C and H, and the energies' basis on other atoms.", "energies": "Single points on those structures, each with a search for lower electronic states, in x2c-TZVPPall (quadruple zeta from K on) with added diffuse functions, and with no counterpoise correction. Open shells are unrestricted, and so is a singlet where that lowers it. Each species has the spin that is lowest in ωB97M-V, which is the main method. ωB97M(2) is a double hybrid.", "thermal_terms": "An ideal gas at 1 bar, of rigid rotors with PBE0-D3(BJ)'s unscaled harmonic vibrations. The entropy of modes under about 100 cm⁻¹ is damped by Grimme's formula. Only one conformer counts, so entropies and free energies of floppy molecules are rough. All the methods share these terms, and the spin–orbit shift.", "charges_and_bond_orders": "Intrinsic charges and spin populations come from the DFT code's own form of intrinsic atomic orbitals, and bond orders are Wiberg–Mayer indices in similar orbitals.", "spin_orbit_coupling": "Only degenerate radicals' first-order lowering is counted, from their PBE0 orbitals, or for a free atom from the DFT code's built-in PBE atom."}, "check_against_measurements": "On 20 measured enthalpies of splitting dimers (halides of Li, Na, K, Al, Ga, In, Sn and Fe, and Al2Me6), ωB97M-V is off by a mean of 5 kJ/mol (3.1%), and passes the marks that were set beforehand. Its changes between like molecules are 14% off, and 28 of the 28 clear ones have the right sign. The other methods' mean errors are PBE0-D3(BJ) 3.7%, r²SCAN-D4 3.7%, ωB97M(2) 2.9%, CCSD(T) 1.5% on 12. CCSD(T)'s leaves out 2 cases with a free Cu atom or opposed spins, withheld by a rule made after this check showed that such values can be far off.", "check_of_the_search": "Of 139 random reactions that were searched again, with 2.5 times the effort and other random starts, 0 of 263 species and 2 of 32 saddles came out over 4 kJ/mol lower. The largest fall in a barrier was 41 kJ/mol (13%). The reaction enthalpies moved by a mean of 0.1 kJ/mol (0.04%). That leaves out 1 whose repeat hadn't ended.", "products_less_reactants": {"enthalpy_at_298_K_kJ_per_mol": {"ωB97M-V": 72.1, "PBE0-D3(BJ)": 78.0, "r²SCAN-D4": 72.7, "ωB97M(2)": 62.8}, "agreement": "The 4 values agree on its sign. They span 15 kJ/mol, or 21% of ωB97M-V's.", "its_parts_kJ_per_mol": {"ωB97M-V electronic energy": 83.6, "spin–orbit shift": 0.0, "PBE0-D3(BJ) zero-point energy": -13.1, "heating to 298 K": 1.5}, "PBE0-D3(BJ)_entropy_at_298_K_J_per_mol_K": 222, "ωB97M-V_Gibbs_energy_at_1_bar_kJ_per_mol": {"298 K": 6, "500 K": -38, "700 K": -81}, "D3(BJ)_dispersion's_part_of_PBE0's_value_kJ_per_mol": 62.6}, "ceilings_on_the_rate": {"method": "A rough ceiling, as no path was searched: the equilibrium constant, times the rate at which the two products would rejoin if every collision of hard spheres 5 Å across did so, and at most kT/h. A barrier to rejoining, a change of spin or the need to line up makes the real rate lower, perhaps by powers of ten. It's the forward rate alone, in the high-pressure limit, so a small molecule at a reactor's pressure can be far slower, and a surface far faster. The rates aren't checked against measurements, and an error of 10 kJ/mol changes one 8-fold at 300 °C. The methods share their entropies, whose error can be tenfold too, and isn't in the spread.", "200 °C": {"log10_of_the_rate_per_s": {"ωB97M-V": 12.8, "PBE0-D3(BJ)": 12.2, "r²SCAN-D4": 12.8, "ωB97M(2)": 13.0}, "spread_across_methods_in_powers_of_ten": 0.8, "at the cap that kT/h sets": ["ωB97M(2)"], "in_ωB97M-V": {"set_by": "the products' parting", "ΔH_kJ_per_mol": 70, "log10_of_the_prefactor_of_exp(−ΔH/RT)_per_s": 20.6}}, "300 °C": "In every method it's at the cap that kT/h sets, 10^13.1 per s, so the energies don't limit it.", "400 °C": "In every method it's at the cap that kT/h sets, 10^13.1 per s, so the energies don't limit it."}, "species": [{"species": "[Al(iBu)3]2", "name": "triisobutylaluminium dimer", "formula": "C24H54Al2", "spin": "singlet", "starts_relaxed": {"by the learned potential": 80, "by DFT, until clearly higher": 3}, "in_PBE0-D3(BJ)": {"bonds_to_the_centre": [{"ligand": "iBu", "count": 4, "distances_Å": {"Al–C": 1.979}, "bond_order": 0.82, "relaxed_force_constant_N_per_m": 208, "ligand's_intrinsic_charge_e": -0.35}, {"ligand": "iBu", "count": 1, "binds": "bridging", "distances_Å": {"Al–C": [2.128, 2.203]}, "sum_of_those_bonds'_orders": 0.87, "ligand's_intrinsic_charge_e": -0.25}, {"ligand": "iBu", "count": 1, "binds": "bridging", "distances_Å": {"Al–C": [2.141, 2.198]}, "sum_of_those_bonds'_orders": 0.87, "ligand's_intrinsic_charge_e": -0.25}], "angles_degrees": {"C–Al–C": [101, 106, 108, 111, 112, 119]}, "distance_between_the_centres_Å": 2.577, "bond_order_between_the_centres": 0.21, "centre's_charge_e": {"intrinsic": 0.94, "Bader": 2.32}, "dipole_moment_D": 0.79, "highest_filled_level_eV": -6.75, "orbital_gap_eV": 6.45, "zero_point_energy_kJ_per_mol": 1919.2, "entropy_at_298_K_J_per_mol_K": 922, "strongest_harmonic_infrared_bands_[cm⁻¹,km/mol]": [[685, 143], [697, 110], [3029, 289], [3103, 138], [3111, 380]], "atoms_Å": "Al 0.000 0.000 0.000; C 3.283 1.923 -2.079; C 2.499 1.309 -0.927; C 2.571 2.217 0.294; C 1.054 1.006 -1.339; H 3.272 1.269 -2.954; H 2.841 2.879 -2.375; H 4.326 2.107 -1.807; H 2.987 0.363 -0.661; H 3.605 2.461 0.547; H 2.044 3.158 0.108; H 2.126 1.751 1.177; H 0.561 1.946 -1.612; H 1.082 0.424 -2.267; C 1.971 -3.318 2.044; C 1.216 -2.572 0.951; C 1.955 -2.685 -0.375; C 0.964 -1.112 1.327; H 2.957 -2.870 2.198; H 1.434 -3.268 2.993; H 2.117 -4.371 1.791; H 0.245 -3.072 0.835; H 2.927 -2.187 -0.314; H 1.403 -2.215 -1.195; H 2.132 -3.726 -0.653; H 0.439 -1.074 2.289; H 1.937 -0.635 1.512; C -1.447 3.406 -0.165; C -1.738 2.764 1.181; C -1.305 3.684 2.316; C -1.076 1.383 1.335; H -0.379 3.607 -0.275; H -1.977 4.355 -0.262; H -1.752 2.765 -0.993; H -2.822 2.640 1.258; H -0.224 3.851 2.283; H -1.796 4.657 2.246; H -1.546 3.252 3.289; H 0.009 1.586 1.347; H -1.217 1.038 2.368; Al -2.485 -0.072 0.679; C -5.891 -0.920 0.188; C -5.101 -0.086 -0.810; C -6.049 0.738 -1.673; C -4.069 0.807 -0.110; H -5.243 -1.566 0.782; H -6.430 -0.270 0.883; H -6.625 -1.552 -0.316; H -4.581 -0.783 -1.481; H -6.780 0.107 -2.186; H -6.598 1.454 -1.055; H -5.502 1.306 -2.428; H -3.718 1.568 -0.816; H -4.591 1.369 0.676; C -2.728 -2.115 4.530; C -2.598 -0.963 3.541; C -3.698 0.064 3.773; C -2.587 -1.455 2.093; H -3.681 -2.632 4.389; H -1.930 -2.846 4.385; H -2.686 -1.766 5.566; H -1.636 -0.473 3.745; H -4.677 -0.364 3.539; H -3.573 0.948 3.139; H -3.720 0.405 4.810; H -1.760 -2.163 1.963; H -3.496 -2.048 1.925; C -1.985 0.225 -2.963; C -1.385 -1.071 -2.444; C -2.003 -2.272 -3.146; C -1.502 -1.220 -0.917; H -3.057 0.269 -2.763; H -1.845 0.311 -4.043; H -1.518 1.095 -2.498; H -0.319 -1.063 -2.695; H -3.078 -2.323 -2.947; H -1.868 -2.212 -4.229; H -1.556 -3.207 -2.801; H -2.550 -1.536 -0.745; H -0.980 -2.134 -0.608"}}, {"species": "Al(iBu)3", "name": "triisobutylaluminium (TIBA)", "formula": "C12H27Al", "spin": "singlet", "starts_relaxed": {"by the learned potential": 48, "by DFT, until clearly higher": 2}, "in_PBE0-D3(BJ)": {"bonds_to_the_centre": [{"ligand": "iBu", "count": 3, "distances_Å": {"Al–C": 1.97}, "bond_order": 0.81, "relaxed_force_constant_N_per_m": 215, "ligand's_intrinsic_charge_e": -0.36}], "angles_degrees": {"C–Al–C": [120]}, "centre's_charge_e": {"intrinsic": 1.08, "Bader": 2.28}, "dipole_moment_D": 0.19, "highest_filled_level_eV": -6.9, "orbital_gap_eV": 6.52, "zero_point_energy_kJ_per_mol": 953.1, "entropy_at_298_K_J_per_mol_K": 572, "strongest_harmonic_infrared_bands_[cm⁻¹,km/mol]": [[702, 161], [3019, 91], [3031, 95], [3085, 135], [3111, 259]], "atoms_Å": "Al 0.000 0.000 0.000; C -2.611 3.303 -1.027; C -1.334 2.544 -0.690; C -0.264 2.812 -1.739; C -1.582 1.040 -0.543; H -2.433 4.379 -1.105; H -3.377 3.141 -0.267; H -3.016 2.960 -1.984; H -0.963 2.927 0.268; H -0.072 3.880 -1.860; H 0.689 2.339 -1.475; H -0.572 2.416 -2.711; H -2.377 0.868 0.196; H -1.983 0.646 -1.486; C 0.515 -1.196 -3.051; C -0.245 -2.087 -2.078; C -0.120 -3.549 -2.486; C 0.232 -1.847 -0.643; H 0.375 -0.134 -2.823; H 0.189 -1.350 -4.082; H 1.588 -1.406 -3.006; H -1.306 -1.814 -2.138; H -0.684 -4.195 -1.810; H 0.927 -3.866 -2.450; H -0.486 -3.718 -3.502; H -0.306 -2.519 0.040; H 1.287 -2.142 -0.558; C 3.675 0.883 2.121; C 2.741 0.328 1.054; C 3.219 0.733 -0.334; C 1.291 0.767 1.275; H 4.705 0.546 1.973; H 3.359 0.576 3.119; H 3.675 1.977 2.096; H 2.783 -0.767 1.112; H 2.607 0.279 -1.122; H 4.253 0.430 -0.513; H 3.164 1.819 -0.456; H 0.974 0.492 2.291; H 1.237 1.863 1.249"}}], "notes_on_the_results": {"remarks": ["The dimer is bridged by 2 iBu."]}, "run_times": ["search over shapes, conformers and spins, with the learned potential OrbMol-v2, 2 runs (40 to 80 atoms): 460 to 1,444 s each on 4 vCPUs (AMD EPYC, Intel Xeon).", "PBE0-D3(BJ) relaxations and vibrations, in the DFT code (80 atoms): 114 s on one H200.", "single points in four functionals, with PBE0's charges and bond orders, in the DFT code (80 atoms): 54 s on one H200.", "PBE0-D3(BJ) relaxations and vibrations, in the DFT code (40 atoms): 331 s on 16 vCPUs (AMD EPYC).", "single points in four functionals, with PBE0's charges and bond orders, in the DFT code (40 atoms): 196 s on 16 vCPUs (AMD EPYC)."]}